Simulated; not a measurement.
{"formula": "C12H44Cl2MnN8O10", "space_group": "P-1", "property": "relaxed structure and formation energy", "method": {"name": "r²SCAN+U+rVV10 (U = 1.7 eV on Mn)", "program": "dft", "known_error": "On molecular and organic crystals with hydrogen in our tests, none with a Hubbard U, it put 14 formation energies 0.1 eV per atom below their measured enthalpies, and made volumes 5% too small, on average. Its competing phases and elements may have used any of our builds. Put on one zero, their energies agreed within 0.13 meV per atom in nine of ten, but about one magnetic run in fifty ended in another state."}, "notes": ["The hull is built from a list of measured and predicted phases of these elements, in the same method. Most of those were relaxed by a learned potential and then loosely by DFT, which in a few left the potential's cell as it was.", "The energies of the metals with a U, and of O₂, F₂ and Cl₂, each have a shift that is fitted to measured formation enthalpies.", "The formation energy leaves out zero-point energy, which matters with so much hydrogen.", "An organic compound can lie far above the hull and still keep, since its bonds change only over high barriers.", "The groups are judged by their atoms' distances, and leave out bonds to metals.", "A label such as N1 counts that element's sites, in the structure's order.", "Our list of phases has no other structure of this formula, so none was compared.", "In our tests on oxides of divalent Mn or Ni, the gap in r²SCAN with a U was mostly too narrow, by up to 1.8 eV.", "r²SCAN+U+rVV10 can choose the wrong magnetic order, or give one to a crystal that really has none."], "caution": "Some of these results are doubtful; see the notes after them.", "values": {"formation_energy_eV_per_atom": -0.529, "energy_above_hull_meV_per_atom": 130, "band_gap_eV": 3.87, "gap_is_direct": true, "least_direct_gap_eV": 3.87, "density_g_per_cm3": 1.47, "volume_Å3_per_atom": 8.62, "magnetic_order": "ferromagnetic", "kind_of_order_is_decided_in_this_method": false, "net_moment_μB_per_formula_unit": 5.0, "covalent_groups_of_non_metals_per_formula_unit": {"C6H12N4": 2, "H2O": 10}, "dimensions_of_bonding": 0, "is_polar": false, "nearest_neighbours_Å": {"H–O": 0.97, "H–C": 1.09, "N–C": 1.47, "H–Cl": 2.15, "Mn–O": 2.15}, "neighbours": {"N1, N2, N3 and N4": "3 C at 1.47 to 1.48 Å", "H1, H2, H3, H7, H8, H9, H15, H16, H17, H18, H19 and H20": "1 C at 1.09 Å", "H4, H5, H6 and H21": "1 O at 0.99 Å, facing 1 N at 1.76 to 1.80 Å (O–H···N 164 to 172°)", "H10 and H12": "1 O at 0.98 to 0.99 Å, facing 1 O at 1.71 Å (O–H···O 176 to 177°)", "H11, H13, H14 and H22": "1 O at 0.97 to 0.98 Å, facing 1 Cl at 2.15 to 2.20 Å (O–H···Cl 166 to 176°)", "Mn": "6 O (4 at 2.15 and 2 at 2.19 Å) [MnO₆ octahedron, angles 84 to 96°]", "C1, C2, C3, C4, C5 and C6": "2 H at 1.09 Å (109 to 110° apart) and 2 N at 1.47 to 1.48 Å (N–C–N 111 to 112°)", "O1, O2 and O3": "2 H at 0.97 to 0.99 Å (106 to 108° apart) and 1 Mn at 2.15 to 2.19 Å", "O4 and O5": "2 H at 0.98 to 0.99 Å (104 to 106° apart)", "Cl": "4 H at 2.15 to 2.20 Å"}, "lowest_mixture_of_other_formulas": [{"formula": "NH3·H2O", "space_group": "Pbca", "share_of_atoms": 0.545, "formation_energy_eV_per_atom": -0.682}, {"formula": "NH4Cl", "space_group": "P-43m", "share_of_atoms": 0.156, "formation_energy_eV_per_atom": -0.687, "structure_is_from": "the Materials Project"}, {"formula": "C", "share_of_atoms": 0.156}, {"formula": "H2O", "space_group": "R-3", "share_of_atoms": 0.078, "formation_energy_eV_per_atom": -1.085, "structure_is_from": "the Materials Project"}, {"formula": "Mn(OH)2", "space_group": "P-3m1", "share_of_atoms": 0.065, "formation_energy_eV_per_atom": -1.465, "structure_is_from": "the Materials Project"}], "energy_above_that_mixture_meV_per_atom": 130}, "structure": {"cell": {"a": 8.907, "b": 9.498, "c": 9.449, "alpha": 119.66, "beta": 101.66, "gamma": 95.06}, "sites": [["N", "2i", 0.1441, 0.8314, 0.5395], ["N", "2i", 0.1466, 0.7287, 0.2477], ["N", "2i", 0.1543, 0.5435, 0.3561], ["N", "2i", 0.3822, 0.7653, 0.457], ["H", "2i", 0.0424, 0.1953, 0.6538], ["H", "2i", -0.0348, 0.6242, 0.4515], ["H", "2i", -0.032, 0.5232, 0.1669], ["H", "2i", 0.132, 0.3275, 0.2824], ["H", "2i", 0.1158, 0.9764, 0.7355], ["H", "2i", 0.1274, 0.7878, 0.0918], ["H", "2i", 0.1241, 0.9679, 0.4195], ["H", "2i", 0.1371, 0.6504, 0.6056], ["H", "2i", 0.143, 0.4734, 0.1055], ["H", "2i", 0.2024, 0.2068, 0.3357], ["H", "2i", 0.2096, 0.7694, 0.9533], ["H", "2i", 0.1993, 0.1592, 0.8929], ["H", "2i", 0.306, 0.3228, 0.6084], ["H", "2i", 0.3304, 0.4069, 0.9086], ["H", "2i", 0.361, 0.8679, 0.7045], ["H", "2i", 0.3541, 1.0042, 0.6251], ["H", "2i", 0.3568, 0.9031, 0.3387], ["H", "2i", 0.3702, 0.5856, 0.5248], ["H", "2i", 0.3732, 0.5093, 0.3103], ["H", "2i", 0.3659, 0.6922, 0.204], ["H", "2i", 0.4126, 0.2116, 0.5133], ["H", "2i", 0.4345, 0.358, 0.0245], ["Mn", "1a", 0, 0, 0], ["C", "2i", 0.0859, 0.8409, 0.3877], ["C", "2i", 0.0934, 0.6589, 0.494], ["C", "2i", 0.0963, 0.5577, 0.2069], ["C", "2i", 0.3173, 0.8766, 0.593], ["C", "2i", 0.3272, 0.5934, 0.4126], ["C", "2i", 0.3196, 0.7756, 0.3066], ["O", "2i", 0.121, 0.059, 0.8545], ["O", "2i", 0.1425, 0.2114, 0.2387], ["O", "2i", 0.1483, 0.837, 0.0247], ["O", "2i", 0.3011, 0.2119, 0.5138], ["O", "2i", 0.3267, 0.3394, 0.9595], ["Cl", "2i", 0.3311, 0.5751, 0.8124]], "relaxed_in": "r²SCAN+U+rVV10 (U = 1.7 eV on Mn)", "before_relaxation": {"source": "a measured one from the Crystallography Open Database", "space_group": "P-1", "cell": {"a": 9.337, "b": 9.531, "c": 9.538, "alpha": 119.48, "beta": 101.02, "gamma": 94.14}, "sites": [["N", "2i", 0.1603, 0.8259, 0.5453], ["N", "2i", 0.1652, 0.7412, 0.2604], ["N", "2i", 0.1664, 0.541, 0.3491], ["N", "2i", 0.3857, 0.7548, 0.4556], ["H", "2i", 0.0002, 0.178, 0.631], ["H", "2i", 0.0012, 0.6265, 0.4551], ["H", "2i", 0.0067, 0.5431, 0.175], ["H", "2i", 0.1201, 0.3057, 0.2599], ["H", "2i", 0.1341, 0.9855, 0.7575], ["H", "2i", 0.1393, 0.7991, 0.0866], ["H", "2i", 0.1394, 0.9613, 0.4371], ["H", "2i", 0.1415, 0.6349, 0.5812], ["H", "2i", 0.1517, 0.4978, 0.1169], ["H", "2i", 0.1795, 0.2012, 0.3204], ["H", "2i", 0.1914, 0.7776, 0.9647], ["H", "2i", 0.2148, 0.1405, 0.9], ["H", "2i", 0.2856, 0.3207, 0.5842], ["H", "2i", 0.3409, 0.3754, 0.9055], ["H", "2i", 0.3583, 0.8464, 0.6871], ["H", "2i", 0.3584, 0.9754, 0.6303], ["H", "2i", 0.3641, 0.8926, 0.3502], ["H", "2i", 0.3647, 0.5646, 0.4924], ["H", "2i", 0.368, 0.5107, 0.3092], ["H", "2i", 0.3685, 0.7097, 0.2233], ["H", "2i", 0.3979, 0.2228, 0.5016], ["H", "2i", 0.4363, 0.3478, 0.0201], ["Mn", "1a", 0, 0, 0], ["C", "2i", 0.1077, 0.8474, 0.403], ["C", "2i", 0.109, 0.6522, 0.489], ["C", "2i", 0.1145, 0.5698, 0.2107], ["C", "2i", 0.3232, 0.8615, 0.5938], ["C", "2i", 0.3291, 0.5828, 0.4014], ["C", "2i", 0.3291, 0.7793, 0.3161], ["O", "2i", 0.1255, 0.0573, 0.8598], ["O", "2i", 0.1263, 0.204, 0.2362], ["O", "2i", 0.1372, 0.8333, 0.0208], ["O", "2i", 0.3039, 0.2197, 0.5046], ["O", "2i", 0.3512, 0.3047, 0.9465], ["Cl", "2i", 0.3145, 0.5624, 0.8214]]}}, "measured": ["Measured at 294 K: a = 9.337 Å, b = 9.531 Å, c = 9.538 Å, α = 119.48°, β = 101.02° and γ = 94.14° (Chen et al., Acta Crystallographica E, 2005; COD 2207105). The relaxed volume is 6.7% smaller. In the measured cell, the relaxed fractional coordinates put the farthest atom 0.40 Å from its measured place."], "notes_on_the_results": {"notes": ["DFT reaches this structure both by itself and after a learned potential has taken the relaxation's first steps. No distortion of lower symmetry was looked for, except any that an order of spins or orbitals brings, so the crystal may be unstable against one.", "Its volume ends 7% smaller than in the measured structure from which it began. The calculation leaves out thermal and zero-point expansion.", "The strongest bonds, judged by their lengths, form separate C₆H₁₂N₄, MnO₆H₁₂ and H₂O groups and single Cl atoms, and the shortest contact between those is H–O at 1.71 Å. Between atoms other than H it is O–O at 2.69 Å.", "The formation energy is relative to N₂ molecules, H₂ molecules, Mn's fitted energy, graphite, O₂'s fitted energy and Cl₂'s fitted energy.", "The relaxed crystal is itself among the listed phases, one from the Materials Project, and the Materials Project or the COD lists a sample in its space group.", "The magnetic order is undecided, since the lowest states are too close to rank with confidence. The spins lie 8.9 Å or more apart and hardly couple, so they would be paramagnetic at all but the lowest temperatures.", "Occupations of the d shells' natural orbitals, out of 1 for each spin, with U = 1.7 eV on Mn: Mn, majority 1.00 × 3, 0.99 × 2 and minority 0.08, 0.07, 0.02 × 3.", "The band gap is direct, at Γ. Both edges of the gap belong to the majority spin. The valence bands are as high at the zone-boundary point k = (0.5, 0, 0), to within 0.01 eV. Here k is in the reciprocal axes of the conventional cell."]}, "run_times": {"relaxation_and_ground_state": ["The learned potential PET-OMat, first guess at the structure, which DFT may not use (77 atoms): 58 s on 4 vCPUs (AMD EPYC).", "r²SCAN+U+rVV10 single point, 16 runs (spin-polarised): from 18 s (77 atoms, 18 k-points, light settings) to 45 s (154 atoms, 12 k-points, light settings) on 16 vCPUs (Intel Xeon), summing to 7.5 min.", "r²SCAN+U+rVV10 relaxation, 5 runs (spin-polarised): from 41 s (77 atoms, 18 k-points, 2 steps) to 2.5 min (154 atoms, 32 k-points, 2 steps) on 16 vCPUs (Intel Xeon), summing to 7.5 min.", "r²SCAN+U+rVV10 single point with band energies, 2 runs (77 atoms, 64 k-points, spin-polarised): 1.7 min (bands at 15 k-points) and 3.2 min (bands at 96 k-points) on 16 vCPUs (Intel Xeon).", "Together these used 5.4 vCPU-hours."]}}